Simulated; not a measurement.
{"formula": "Cs3KAu2Sb2", "space_group": "Pm", "property": "Mössbauer parameters", "of": {"nucleus": "197Au"}, "method": {"name": "r²SCAN+rVV10", "program": "dft", "known_error": "Those of linear gold(I) were 11 to 38% too small, and those of square-planar gold(III) up to 1.9 mm/s off, most of all where the measured one is near zero."}, "notes": ["Spin–orbit coupling is left out, which can move the gradients at and beside Au and Sb. In our tests it moved some heavy elements' by next to nothing, and Bi's in Bi₂Se₃ by over half.", "The line was fitted to shifts from −1.47 to +2.45 mm/s, so one outside that range may be further off.", "The remaining notes are on the crystal's structure and ground state.", "Without spin–orbit coupling, a narrow gap in r²SCAN+rVV10 of a compound of Sb, Te, Hg or Tl can be too wide as well as too narrow."], "caution": "The crystal's structure or ground state is in some doubt; see the notes after the results.", "structure": {"cell": {"a": 6.503, "b": 6.98, "c": 7.334, "beta": 110.34}, "sites": [["Cs", "1a", 0, 0, 0], ["Cs", "1a", 0.3583, 0, 0.6839], ["Cs", "1b", 0.0605, 0.5, 0.2926], ["K", "1b", 0.7158, 0.5, 0.6075], ["Au", "2c", 0.5257, 0.2517, 0.1564], ["Sb", "1a", 0.7572, 0, 0.4168], ["Sb", "1b", 0.3199, 0.5, 0.8789]], "relaxed_in": "r²SCAN+rVV10", "starting_structure": "a calculated one from the Open Quantum Materials Database"}, "values": {"sites": {"Au": {"isomer_shift_mm_per_s": null, "quadrupole_splitting_mm_per_s": -5.49, "Vzz_1e21_V_per_m2": -51.6, "asymmetry": 0.13, "Vzz_axis": "towards a neighbouring Sb"}}}, "ground_state": {"method": "r²SCAN+rVV10", "program": "dft", "energy_above_hull_meV_per_atom": 10, "magnetic_order": "none"}, "notes_on_the_results": {"notes": ["The parameters are for atoms at rest. Velocities are for the γ ray of 77.3 keV. The splitting has the sign of eQVzz, for the ground level's tabulated quadrupole moment Q of +547 mb (Stone, IAEA, INDC(NDS)-0833, 2021).", "At Au the isomer shift comes out as +4.16 mm/s.", "By Löwdin's projections in the DFT code, Au's d orbitals hold 9.73 electrons, and dxy + dx²−y² − (dxz + dyz)/2 − dz² is +0.13, with z along the axis of Vzz. These counts move charge from anions to cations, so they compare only between sites with like neighbours, and to about 0.03 electron. A positive imbalance makes Vzz more positive, but uneven p orbitals, which aren't counted, often outweigh it.", "The isomer shift is against a source in Pt, from the density at the nucleus by a straight line that is fitted to the measured shifts of 12 sites. It misses those by nearly a fifth of their range, so the shift isn't given as a value.", "The remaining notes are on the crystal's structure and ground state.", "The crystal's relaxation moved far from the starting structure."]}, "run_times": {"this_property": ["r²SCAN+rVV10 single point with electric field gradients (8 atoms, 120 k-points): 65 s on 4 vCPUs (Intel Xeon).", "r²SCAN+rVV10 single point (8 atoms, 120 k-points): 74 s on 4 vCPUs (Intel Xeon).", "Together these used 9.3 vCPU-minutes."]}}